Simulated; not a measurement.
{"formula": "La3ONSe2", "space_group": "C2/m", "property": "dielectric response", "method": {"name": "r²SCAN perturbation theory, at 0 K", "program": "dft", "known_error": "In our tests against measurements, in r²SCAN, electronic permittivities of main-group and closed-shell compounds were typically 4% too high (65 crystals), and static ones under 20 were 4% off (85, mostly measured at room temperature)."}, "notes": ["The indices and the reflectance, at normal incidence, hold well below the gap and above the vibrations, and the polarisability is by Clausius and Mossotti's relation. A single permittivity is a mean over directions, and the single index and the reflectance follow from the mean electronic permittivity. The principal indices are listed lowest first, and the birefringence is their spread.", "Tensors have x along a and y in the plane of a and b, and a Born tensor is that of the atom at its site's listed position, with a row for each direction of the field. An element's sites are numbered in the structure's order.", "The listed frequencies are harmonic, at Γ and transverse, with each degenerate set given once. Stability away from Γ wasn't calculated.", "The remaining notes are on the crystal's structure and ground state.", "The gap in r²SCAN is typically 20 to 30% too narrow, by our tests."], "caution": "Some of these results are doubtful; see the notes after them.", "values": {"static_permittivity": 19.6, "electronic_permittivity": 6.08, "ionic_permittivity": 13.5, "refractive_index": 2.47, "principal_refractive_indices": [2.427, 2.476, 2.496], "birefringence": 0.07, "reflectance_below_the_gap": 0.179, "electronic_polarisability_Å3_per_formula_unit": 25.5, "static_permittivity_tensor": [[21.7, 0, -3.3], [0, 20.0, 0], [-3.3, 0, 17.0]], "electronic_permittivity_tensor": [[6.18, 0, 0.12], [0, 6.13, 0], [0.12, 0, 5.94]], "born_charges_e": [{"site": "La1", "mean": 4.24, "tensor": [[5.2, 0, 0.75], [0, 4.24, 0], [0.59, 0, 3.29]]}, {"site": "La2", "mean": 3.74, "tensor": [[3.6, 0, -0.36], [0, 3.69, 0], [-0.32, 0, 3.93]]}, {"site": "La3", "mean": 3.98, "tensor": [[3.81, 0, 0], [0, 4.03, 0], [0.04, 0, 4.12]]}, {"site": "O", "mean": -3.0, "tensor": [[-3.12, 0, 0.15], [0, -3.07, 0], [0.21, 0, -2.8]]}, {"site": "N", "mean": -3.84, "tensor": [[-4.47, 0, 0.23], [0, -3.51, 0], [0.3, 0, -3.53]]}, {"site": "Se1", "mean": -2.47, "tensor": [[-2.65, 0, -0.35], [0, -2.45, 0], [-0.45, 0, -2.3]]}, {"site": "Se2", "mean": -2.66, "tensor": [[-2.36, 0, -0.43], [0, -2.92, 0], [-0.36, 0, -2.71]]}], "infrared_active_frequencies_cm-1": [54, 77, 97, 106, 119, 125, 131, 134, 143, 156, 171, 201, 270, 304, 347, 361, 444, 525], "permittivity_that_each_adds": [3.1, 0.88, 0.17, 0.02, 0.85, 0.72, 0.81, 0.37, 0.98, 0.42, 1.02, 0.06, 1.86, 0.14, 0.17, 0.96, 0.67, 0.27], "other_optical_frequencies_cm-1": [52, 63, 68, 78, 86, 104, 106, 116, 120, 135, 147, 151, 163, 179, 185, 243, 321, 346, 350, 476, 522], "highest_polar_longitudinal_frequency_cm-1": 583}, "structure": {"cell": {"a": 16.218, "b": 4.165, "c": 10.097, "beta": 94.52}, "sites": [["La", "4i", 0.0327, 0, 0.2713], ["La", "4i", 0.2044, 0, 0.6738], ["La", "4i", 0.388, 0, 0.047], ["O", "4i", 0.4721, 0, 0.8539], ["N", "4i", 0.1047, 0, 0.8165], ["Se", "4i", 0.206, 0, 0.1553], ["Se", "4i", 0.3784, 0, 0.5126]], "relaxed_in": "r²SCAN", "starting_structure": "a calculated one, made by putting other elements into a structure from the Materials Project or the Crystallography Open Database and relaxing it with the learned potential PET-OMat"}, "ground_state": {"method": "r²SCAN", "program": "dft", "energy_above_hull_meV_per_atom": 6, "magnetic_order": "none"}, "notes_on_the_results": {"notes": ["The k-mesh may be coarse for the vibrations. It wasn't refined further, since a small error in their forces would change the static permittivity by under 4%.", "Of the 13.5 that the ions add to the mean permittivity, 3.10 comes from the vibration at 54 cm⁻¹ (kinetic energy 85% Se and 14% La) and 1.86 from that at 270 cm⁻¹ (71% O and 22% N). The polar vibrations' mean frequency, weighted by what each adds and taken over inverse squares, is 93 cm⁻¹.", "The lowest optical vibration's kinetic energy is 63% La and 34% Se, and the highest one's 86% N and 12% O.", "The structure's symmetry forbids piezoelectricity."]}, "run_times": {"this_property": ["r²SCAN DFPT Γ-point phonons, permittivity and Born charges with their ground state (14 atoms, 60 k-points, further k-points of its own for the field's response): 59 s on 16 vCPUs (AMD EPYC)."]}}